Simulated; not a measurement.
{"film": "amorphous As₂Se₃", "guest": "Mo", "method": "Plane-wave PAW DFT in our DFT code, at Γ, in fixed periodic cells with one added atom of the guest. Many starts were proposed by a learned potential, and r²SCAN found every structure here, with a cutoff of 330 eV, coarse grids and a held total spin. Energies are single points at those structures, with a free spin and the program's search for lower electronic states, in r²SCAN, r²SCAN+rVV10 and PBEsol at 570 eV, and in HSE06 and DD-PBE0 at 510 eV. (The cutoffs are smooth, and the program's warnings quote their upper ends, 10% higher.) Another method may prefer another site, spin or path than r²SCAN's. DD-PBE0 is PBE0 with 1/ε∞ of exact exchange, here 0.13. A full shell with a wide gap was tested for a magnetic state only in r²SCAN. There is no spin–orbit coupling, and no thermal or zero-point term. A cell's highest filled and lowest empty Kohn–Sham levels are given where they lie at the guest, shifted for its images, which can put them outside the gap.", "cells": "The film is modelled by 6 periodic cells, with no surface, which were chosen from 10 for a low energy and a wide gap. First a learned NEP potential quenched them from the melt at a median rate of about 0.5 K/ps under 0.3 GPa, and the learned PET-MAD-S 1.6 annealed those. r²SCAN, in an earlier build of our DFT code, then aged each by keeping whichever of over 100 local disturbances lowered it, and r²SCAN+rVV10 relaxed it to zero stress. This record uses 2 of them.", "check_against_measurements": "We found no measured energy of solution or charge level to check these against. The charges missed their comparison: cells with Cu, Ag or Au are stablest at −1 at mid-gap, while tracers of all three drift as about +1 in the real glass. In HSE06, +1 lies under 0.1 eV higher (4% of the gap or less). The guest's Bader charge is nearly the same at both, so the glass holds the two further electrons. Ten ions' bonds in silica, two silicate glasses and As₂Se₃ were a mean of 3.7% from those in X-ray absorption, and mostly too long, which missed our mark of 3%. The measured ions have compensating charges nearby, which these lack, and six are in a glass of another composition.", "known_errors": "Cells scatter by a median 0.14 eV, and in 10 trials another seed's first search moved the stablest energy by a mean of 0.15 eV (each about 6% of a typical one), and at worst by 0.65 eV. In cells four times as large, 9 energies at charge +1 moved by a mean of 0.02 eV (about 1%), 16 at +2 by 0.10 eV (2%), and 10 at higher charges by 0.25 eV (5%), and at worst by 0.53 eV. About a tenth of charged sites have a potential that is centred away from the guest, and can be further off. VASP's r²SCAN, at the same structures, differed from 21 energies of solution by a mean of 0.04 eV (1.5%). A search twice as hard found a site over 0.1 eV lower for 16 of 81 charges, and ended that much higher for 3. Real films have rarer and deeper sites, and other defects, than a few small cells do, and their density may differ.", "film_alone": {"atoms_in_a_cell": {"As": 42, "Se": 63}, "density_g_per_cm3": 4.47, "r²SCAN_permittivity_at_Γ_as_a_median_of_three_cells": {"static": 10.57, "optical": 7.47}, "gap_at_Γ_eV": {"r²SCAN": 1.52, "r²SCAN+rVV10": 1.5, "PBEsol": 1.23, "HSE06": 2.0, "DD-PBE0": 2.0}, "flaws_summed_over_these_cells": {"As with 4 bonds": 1, "Se with 3 bonds": 2, "Se with 1 bonds": 1}}, "definitions": "An energy of solution is that of moving one atom from its own crystal (bcc Mo, relaxed in each semilocal method on a dense mesh), or from the vacuum, to the lowest site found in a cell. Any electrons go to or from the middle of that method's gap. A real contact sets another Fermi level, and each eV higher adds the charge × 1 eV, so a negative energy needn't mean that the metal dissolves. A charge is the whole cell's, and needn't be the guest's oxidation state. Its images are corrected by Kumagai and Oba's scheme. Charges from 0 to +5 were tried. A learned potential relaxed over 100 starts in a cell, in its voids and its bonds, and at each charge r²SCAN relaxed the lowest few and some others. The guest replaces no atom, so a slow reaction with the film could end lower. A charge has values only if r²SCAN leaves no loose electron, hole or spin in the film in at least half of the cells, though the film's own bonds may take up or give a pair of electrons. A level under 0 or over the gap lies in a band. Two of the film's atoms count as bonded up to 0.33 Å over their covalent radii's sum, unless both are Si, Ge, B or P and they share two or more N, O or C neighbours. A bond is listed as broken or made only if their distance also changes by over 0.5 Å, and a metal's contacts with metals, Si or Ge aren't listed.", "stablest_charge_at_mid-gap": {"r²SCAN": "0", "r²SCAN+rVV10": "0", "PBEsol": "0", "DD-PBE0": "0"}, "its_mean_energy_of_solution_eV": {"from_its_crystal": {"r²SCAN+rVV10": -0.22, "PBEsol": -0.33}, "from_the_free_atom": {"r²SCAN": -5.81, "r²SCAN+rVV10": -6.21, "PBEsol": -7.45, "HSE06": -5.4, "DD-PBE0": -5.81}}, "references'_moments_μB": {"the_free_atom": 6.0}, "mean_charge_levels_over_the_valence_edge_eV": {"r²SCAN": {"+5/+4": -0.52, "+4/+2": -0.34, "+2/+1": 0.32}, "r²SCAN+rVV10": {"+5/+4": -0.53, "+4/+2": -0.34, "+2/+1": 0.32, "+1/0": 0.73}, "PBEsol": {"+5/+4": -0.66, "+4/+2": -0.35, "+2/+1": 0.36, "+1/0": 0.57}, "HSE06": {"+5/+4": -0.23, "+4/+3": -0.07, "+3/+2": -0.07, "+2/+1": 0.48, "+1/0": 1.04}, "DD-PBE0": {"+5/+4": -0.26, "+4/+2": -0.04, "+2/+1": 0.58, "+1/0": 0.98}}, "methods_agree_on": {"the_stablest_charge": false, "the_sign_from_its_crystal": true, "the_sign_from_the_free_atom": true}, "by_charge": {"0": {"mean_from_its_crystal_eV": {"r²SCAN+rVV10": -0.22, "PBEsol": -0.33}, "mean_from_the_free_atom_eV": {"r²SCAN": -5.81, "r²SCAN+rVV10": -6.21, "PBEsol": -7.45, "HSE06": -5.37, "DD-PBE0": -5.81}, "r²SCAN_lowest_sites": {"cell 1": {"from_its_crystal_eV": -0.5, "film's_bonds_changed": {"broken": {"As–Se": 4, "Se–Se": 1}, "made": {"As–Se": 3}}, "neighbours_Å": "Se 2.31, Se 2.50, Se 2.56, As 2.56, Se 2.61, Se 2.62", "guest's_Bader_charge_e": 1.13, "cell's_moment_μB": 0, "atoms_within_3.6_Å_of_the_guest_xyz": "Se -2.09 -0.97 0.10; Se 1.88 -0.94 1.36; Se -0.01 1.00 -2.35; As -0.74 1.10 2.19; Se 0.77 -2.21 -1.15; Se -0.69 2.51 0.27"}, "cell 2": {"film's_bonds_changed": {"broken": {"As–Se": 7, "Se–Se": 1}, "made": {"As–Se": 5}}, "neighbours_Å": "Se 2.24, As 2.45, Se 2.51, Se 2.52, Se 2.78, Se 2.83", "guest's_Bader_charge_e": 1.11, "cell's_moment_μB": 0, "highest_filled_level": {"over_the_film's_valence_edge_eV": 0.38, "share_on_the_guest": 0.26}, "atoms_within_3.6_Å_of_the_guest_xyz": "Se -0.15 -1.86 -1.24; As 2.44 -0.03 0.24; Se -0.55 -0.79 2.32; Se -0.24 1.93 -1.60; Se -2.51 1.07 0.51; Se 1.60 1.99 1.23; As -1.41 1.51 2.67"}}}, "+1": {"mean_from_its_crystal_eV": {"r²SCAN": -0.16, "PBEsol": -0.29}, "mean_from_the_free_atom_eV": {"r²SCAN": -5.77, "r²SCAN+rVV10": -6.18, "PBEsol": -7.4, "HSE06": -5.4, "DD-PBE0": -5.79}, "r²SCAN_lowest_sites": {"cell 1": {"from_its_crystal_eV": -0.01, "charge_correction_in_that_eV": 0.1, "film's_bonds_changed": {"broken": {"As–Se": 4}, "made": {"As–Se": 1}}, "neighbours_Å": "As 2.46, Se 2.50, As 2.57, Se 2.58, Se 2.60, Se 2.64, Se 2.66", "guest's_Bader_charge_e": 1.04, "cell's_moment_μB": 1.0, "guest's_Hirshfeld_moment_μB": 0.76, "highest_filled_level": {"over_the_film's_valence_edge_eV": 0.19, "share_on_the_guest": 0.32}, "lowest_empty_level": {"over_the_film's_valence_edge_eV": 1.01, "share_on_the_guest": 0.24}, "atoms_within_3.6_Å_of_the_guest_xyz": "As 1.95 1.50 -0.09; Se 1.13 -1.76 1.37; As -0.93 0.59 2.32; Se -2.23 -1.28 -0.13; Se -1.11 2.27 0.59; Se 0.98 -2.27 -0.92; Se -0.75 0.73 -2.45"}, "cell 2": {"from_its_crystal_eV": -0.3, "charge_correction_in_that_eV": 0.13, "film's_bonds_changed": {"broken": {"As–Se": 7, "Se–Se": 1}, "made": {"As–Se": 6}}, "neighbours_Å": "Se 2.23, Se 2.48, As 2.55, Se 2.60, Se 2.66, Se 2.80", "guest's_Bader_charge_e": 1.19, "cell's_moment_μB": 1.0, "guest's_Hirshfeld_moment_μB": 0.74, "highest_filled_level": {"over_the_film's_valence_edge_eV": -0.04, "share_on_the_guest": 0.23}, "lowest_empty_level": {"over_the_film's_valence_edge_eV": 0.79, "share_on_the_guest": 0.37}, "atoms_within_3.6_Å_of_the_guest_xyz": "Se -0.37 -1.90 -1.12; Se 0.34 1.64 -1.84; As 2.48 -0.06 0.58; Se -0.70 -0.74 2.39; Se -2.41 1.06 0.41; Se 1.43 1.96 1.40; As -1.63 1.54 2.72"}}}, "+2": {"mean_from_its_crystal_eV": {"r²SCAN": 0.29, "r²SCAN+rVV10": 0.24, "PBEsol": -0.03}, "mean_from_the_free_atom_eV": {"r²SCAN": -5.33, "r²SCAN+rVV10": -5.75, "PBEsol": -7.14, "HSE06": -4.88, "DD-PBE0": -5.37}, "r²SCAN_lowest_sites": {"cell 1": {"from_its_crystal_eV": 0.26, "charge_correction_in_that_eV": 0.37, "film's_bonds_changed": {"broken": {"As–Se": 5}, "made": {"As–Se": 2}}, "neighbours_Å": "Se 2.40, Se 2.42, As 2.56, Se 2.60, Se 2.63, Se 2.74, As 2.74", "guest's_Bader_charge_e": 1.08, "cell's_moment_μB": 0, "lowest_empty_level": {"over_the_film's_valence_edge_eV": 0.63, "share_on_the_guest": 0.4}, "atoms_within_3.6_Å_of_the_guest_xyz": "Se -2.13 -1.08 -0.20; Se 1.20 -1.60 1.35; As -0.80 0.75 2.32; Se -0.92 2.37 0.54; Se 1.02 -2.24 -0.92; Se -0.59 0.83 -2.54; As 2.19 1.59 -0.45"}, "cell 2": {"from_its_crystal_eV": 0.31, "charge_correction_in_that_eV": 0.47, "film's_bonds_changed": {"broken": {"As–Se": 7, "Se–Se": 1}, "made": {"As–Se": 6}}, "neighbours_Å": "Se 2.26, Se 2.38, Se 2.55, As 2.57, Se 2.72, Se 2.76", "guest's_Bader_charge_e": 1.2, "cell's_moment_μB": 0, "lowest_empty_level": {"over_the_film's_valence_edge_eV": 0.31, "share_on_the_guest": 0.36}, "atoms_within_3.6_Å_of_the_guest_xyz": "Se -0.54 -1.95 -1.00; Se 0.71 1.39 -1.79; Se -2.32 0.90 0.52; As 2.42 -0.27 0.82; Se -0.74 -0.88 2.47; Se 1.39 1.79 1.57"}}}, "+3": {"mean_from_its_crystal_eV": {"r²SCAN": 1.4, "r²SCAN+rVV10": 1.35, "PBEsol": 1.05}, "mean_from_the_free_atom_eV": {"r²SCAN": -4.22, "r²SCAN+rVV10": -4.64, "PBEsol": -6.07, "HSE06": -3.81, "DD-PBE0": -4.29}, "r²SCAN_lowest_sites": {"cell 1": {"from_its_crystal_eV": 1.3, "charge_correction_in_that_eV": 0.88, "film's_bonds_changed": {"broken": {"As–Se": 5}, "made": {"As–Se": 2}}, "neighbours_Å": "Se 2.42, Se 2.42, As 2.60, Se 2.60, Se 2.62, Se 2.71, As 2.85", "guest's_Bader_charge_e": 1.15, "cell's_moment_μB": 1.0, "guest's_Hirshfeld_moment_μB": 0.67, "lowest_empty_level": {"over_the_film's_valence_edge_eV": -0.28, "share_on_the_guest": 0.34}, "atoms_within_3.6_Å_of_the_guest_xyz": "Se -2.15 -1.10 -0.06; Se 1.21 -1.58 1.37; As -0.75 0.78 2.36; Se -0.87 2.39 0.55; Se 1.07 -2.22 -0.89; Se -0.50 0.85 -2.52; As 2.28 1.67 -0.38"}, "cell 2": {"from_its_crystal_eV": 1.49, "charge_correction_in_that_eV": 1.07, "film's_bonds_changed": {"broken": {"As–Se": 3}, "made": {"As–Se": 3}}, "neighbours_Å": "Se 2.40, Se 2.49, Se 2.57, As 2.63, Se 2.66, Se 2.70, Se 2.75", "guest's_Bader_charge_e": 1.21, "cell's_moment_μB": 1.0, "guest's_Hirshfeld_moment_μB": 0.77, "lowest_empty_level": {"over_the_film's_valence_edge_eV": -0.13, "share_on_the_guest": 0.4}, "atoms_within_3.6_Å_of_the_guest_xyz": "Se 0.47 -2.09 -1.09; Se 0.02 1.59 -1.91; Se -0.47 -0.56 2.46; As 2.61 -0.10 0.26; Se 1.56 1.92 0.97; Se -1.83 -1.86 -0.68; Se -2.27 1.45 0.58"}}}, "+4": {"mean_from_its_crystal_eV": {"r²SCAN": 2.48, "r²SCAN+rVV10": 2.42, "PBEsol": 1.9}, "mean_from_the_free_atom_eV": {"r²SCAN": -3.13, "r²SCAN+rVV10": -3.57, "PBEsol": -5.22, "HSE06": -2.73, "DD-PBE0": -3.28}, "r²SCAN_lowest_sites": {"cell 1": {"from_its_crystal_eV": 2.37, "charge_correction_in_that_eV": 1.52, "film's_bonds_changed": {"broken": {"As–Se": 4}, "made": {"As–Se": 3, "Se–Se": 1}}, "neighbours_Å": "Se 2.38, Se 2.42, As 2.57, Se 2.59, Se 2.68, Se 2.74, As 2.78", "guest's_Bader_charge_e": 1.07, "cell's_moment_μB": 0, "lowest_empty_level": {"over_the_film's_valence_edge_eV": 0.17, "share_on_the_guest": 0.36}, "atoms_within_3.6_Å_of_the_guest_xyz": "Se -2.06 -1.17 -0.18; Se 1.32 -1.46 1.40; As -0.75 0.77 2.33; Se -1.04 2.32 0.49; Se 1.12 -2.30 -0.79; Se -0.54 0.81 -2.57; As 2.13 1.72 -0.49"}, "cell 2": {"from_its_crystal_eV": 2.59, "charge_correction_in_that_eV": 1.64, "film's_bonds_changed": {"broken": {"As–Se": 5}, "made": {"As–Se": 3}}, "neighbours_Å": "Se 2.27, Se 2.46, Se 2.58, As 2.63, Se 2.67, Se 2.71, Se 2.73", "guest's_Bader_charge_e": 1.26, "cell's_moment_μB": 0, "atoms_within_3.6_Å_of_the_guest_xyz": "Se 0.62 1.23 -1.81; Se 0.54 -2.35 -0.48; Se -1.59 -1.69 -1.12; As 2.50 -0.03 0.82; Se 1.15 1.79 1.61; Se -2.31 1.29 0.61; Se -0.74 -0.87 2.47"}}}, "+5": {"mean_from_its_crystal_eV": {"r²SCAN": 3.76, "r²SCAN+rVV10": 3.7, "PBEsol": 3.17}, "mean_from_the_free_atom_eV": {"r²SCAN": -1.86, "r²SCAN+rVV10": -2.28, "PBEsol": -3.94, "HSE06": -1.5, "DD-PBE0": -2.02}, "r²SCAN_lowest_sites": {"cell 1": {"from_its_crystal_eV": 3.78, "charge_correction_in_that_eV": 2.44, "film's_bonds_changed": {"broken": {"As–Se": 5}, "made": {"As–Se": 3, "Se–Se": 1}}, "neighbours_Å": "Se 2.37, Se 2.42, Se 2.60, As 2.61, Se 2.67, Se 2.71, As 2.99", "guest's_Bader_charge_e": 1.15, "cell's_moment_μB": 1.0, "guest's_Hirshfeld_moment_μB": 0.69, "lowest_empty_level": {"over_the_film's_valence_edge_eV": -0.7, "share_on_the_guest": 0.35}, "atoms_within_3.6_Å_of_the_guest_xyz": "Se -2.07 -1.15 -0.03; Se 1.35 -1.45 1.40; Se -0.98 2.36 0.52; As -0.67 0.80 2.39; Se 1.18 -2.25 -0.81; Se -0.43 0.86 -2.54; As 2.26 1.90 -0.43"}, "cell 2": {"from_its_crystal_eV": 3.74, "charge_correction_in_that_eV": 2.52, "film's_bonds_changed": {"broken": {"As–Se": 5}, "made": {"As–Se": 4, "Se–Se": 1}}, "neighbours_Å": "Se 2.40, Se 2.49, Se 2.58, As 2.62, Se 2.63, Se 2.70, Se 2.73", "guest's_Bader_charge_e": 1.24, "cell's_moment_μB": 1.0, "guest's_Hirshfeld_moment_μB": 0.81, "lowest_empty_level": {"over_the_film's_valence_edge_eV": -0.49, "share_on_the_guest": 0.41}, "atoms_within_3.6_Å_of_the_guest_xyz": "Se 0.75 -2.11 -0.85; Se 0.05 1.53 -1.96; Se -0.61 -0.79 2.37; As 2.58 0.15 0.43; Se 1.24 2.01 1.16; Se -1.60 -1.95 -0.94; Se -2.30 1.38 0.49"}}}}, "doubts": ["Some of these results are doubtful; see the notes after them."], "notes_on_the_results": {"doubts": ["No lower charge than the stablest was tried.", "At charge 0 in cell 2, the guest binds to or undoes a flaw of the cell's own (Se with 1 bonds, Se with 3 bonds), which may hold some of the charge, and may be rarer in a real film.", "At charge 0 in cell 2, the film ends 0.56 eV lower in r²SCAN once the guest is taken out again, and that gain isn't counted.", "At charge +1 in cell 1, the guest binds to or undoes a flaw of the cell's own (As with 4 bonds), which may hold some of the charge, and may be rarer in a real film.", "At charge +1 in cell 2, the guest binds to or undoes a flaw of the cell's own (Se with 1 bonds, Se with 3 bonds), which may hold some of the charge, and may be rarer in a real film.", "At charge +2 in cell 1, the guest binds to or undoes a flaw of the cell's own (Se with 3 bonds), which may hold some of the charge, and may be rarer in a real film.", "At charge +2 in cell 2, the guest binds to or undoes a flaw of the cell's own (Se with 1 bonds, Se with 3 bonds), which may hold some of the charge, and may be rarer in a real film.", "At charge +3 in cell 1, the guest binds to or undoes a flaw of the cell's own (As with 4 bonds, Se with 3 bonds), which may hold some of the charge, and may be rarer in a real film.", "At charge +3 in cell 2, the guest binds to or undoes a flaw of the cell's own (Se with 1 bonds, Se with 3 bonds), which may hold some of the charge, and may be rarer in a real film.", "At charge +4 in cell 1, the guest binds to or undoes a flaw of the cell's own (Se with 3 bonds), which may hold some of the charge, and may be rarer in a real film.", "At charge +4 in cell 2, the guest binds to or undoes a flaw of the cell's own (Se with 1 bonds, Se with 3 bonds), which may hold some of the charge, and may be rarer in a real film.", "At charge +5 in cell 1, the guest binds to or undoes a flaw of the cell's own (Se with 3 bonds), which may hold some of the charge, and may be rarer in a real film.", "At charge +5 in cell 2, the guest binds to or undoes a flaw of the cell's own (Se with 1 bonds, Se with 3 bonds), which may hold some of the charge, and may be rarer in a real film."]}, "run_times": ["the guest's starting places, by geometry alone, 2 runs: 15 to 19 s each on 4 vCPUs (Intel Xeon).", "relaxations with a learned potential, and not DFT, 24 runs (106 atoms): 5 to 25 s each on one shared H100.", "relaxations at each charge, in r²SCAN at the searches' cutoff, in our DFT code, 2 runs (106 atoms): 404 to 440 s each on one H100.", "single points in r²SCAN, then r²SCAN+rVV10, then PBEsol, with the search for lower states, in our DFT code, 14 runs (105 to 106 atoms): 141 to 1,117 s each on 8 vCPUs (AMD EPYC, AMD EPYC 9755, Intel Xeon).", "single points in HSE06, then DD-PBE0, with the search for lower states, in our DFT code, 2 runs (105 atoms): 23 to 62 s each on one H200.", "relaxations at each charge, in r²SCAN at the searches' cutoff, in our DFT code (106 atoms): 6,686 s on 4 vCPUs (AMD EPYC 9755).", "relaxations of the film with the guest taken out, in r²SCAN at the searches' cutoff, in our DFT code, 2 runs (105 atoms): 1,048 to 1,937 s each on 4 vCPUs (AMD EPYC, AMD EPYC 9755).", "single points in r²SCAN, with the search for lower states, in our DFT code, 2 runs (105 atoms): 894 to 1,081 s each on 8 vCPUs (AMD EPYC 9755, Intel Xeon 6975P-C).", "single points in HSE06, then DD-PBE0, with the search for lower states, in our DFT code, 12 runs (106 atoms): 48 to 75 s each on one H100.", "the free atom in r²SCAN, in our DFT code (1 atoms): 24 s on 8 vCPUs (AMD EPYC).", "the free atom in r²SCAN+rVV10, in our DFT code (1 atoms): 32 s on 8 vCPUs (AMD EPYC).", "the free atom in PBEsol, in our DFT code (1 atoms): 15 s on 8 vCPUs (AMD EPYC).", "the free atom in HSE06, in our DFT code (1 atoms): 23 s on 8 vCPUs (AMD EPYC).", "the free atom in DD-PBE0, in our DFT code (1 atoms): 61 s on 8 vCPUs (Intel Xeon).", "the guest's own crystal, relaxed in r²SCAN, in our DFT code (1 atoms): 11 s on 8 vCPUs (AMD EPYC).", "the guest's own crystal, relaxed in r²SCAN+rVV10, in our DFT code (1 atoms): 14 s on 8 vCPUs (AMD EPYC).", "the guest's own crystal, relaxed in PBEsol, in our DFT code (1 atoms): 8 s on 8 vCPUs (AMD EPYC)."]}